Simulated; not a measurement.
{"formula": "HfCoGe", "space_group": "Pnma", "property": "magnetic ground state among collinear orders", "method": {"name": "r²SCAN", "program": "dft", "known_error": "On metals of V to Ni other than oxides and halides in our tests, it told rightly whether a magnet has a net moment or is an antiferromagnet in 82 of 96, made strong magnets' net moments 14% too large on average, and gave moments to 13 of 22 that have no magnetic order. Its competing phases and elements may have used one too. Put on one zero, their energies agreed within 0.13 meV per atom in nine of ten, but about one magnetic run in fifty ended in another state."}, "notes": ["The moments are spins alone, and a site's is that within a sphere whose radius is about 0.4 of its atom's shortest bond.", "The values with spin–orbit coupling rest on a further run, with no atom moved and the spins started along c. All the others leave it out.", "The polarisation is averaged over about 0.1 eV.", "Moments that are too large can reverse the polarisation's sign, as they do in iron.", "In our tests r²SCAN made most magnetic metals' net moments too large, a few by over half. A weak moment can be several times too large, and even a large one may not be real."], "caution": "Some of these results are doubtful; see the notes after them.", "values": {"magnetic_order": "ferromagnetic", "kind_of_order_is_decided_in_this_method": true, "net_moment_μB_per_formula_unit": 0.92, "magnetisation_T": 0.24, "site_moments_μB": {"Co": 1.01}, "spin_polarisation_at_fermi_level_percent": 18, "with_spin_orbit": {"sizes_of_spin_moments_μB": {"Co": 1.0}, "net_spin_moment_μB_per_formula_unit": 0.92}, "without_it_on_the_same_k_points": {"sizes_of_spin_moments_μB": {"Co": 1.01}, "net_spin_moment_μB_per_formula_unit": 0.92}, "list_of_orders": [{"order": "parallel spins", "energy_meV_per_magnetic_atom": 0}, {"order": "spins opposed in none of the Co–Co pairs at 2.94 Å, all at 4.15 Å and all at 5.49 Å", "energy_meV_per_magnetic_atom": 14.5}, {"order": "spins opposed in none of the Co–Co pairs at 2.94 Å, half at 4.15 Å and half at 5.49 Å", "energy_meV_per_magnetic_atom": 27}, {"order": "spins opposed in half of the Co–Co pairs at 2.94 Å, none at 4.15 Å and none at 5.49 Å", "energy_meV_per_magnetic_atom": 31}, {"order": "spins opposed in all of the Co–Co pairs at 2.94 Å, half at 4.15 Å and half at 5.49 Å", "energy_meV_per_magnetic_atom": 63}]}, "structure": {"cell": {"a": 6.437, "b": 3.98, "c": 7.08}, "sites": [["Hf", "4c", 0.0019, 0.25, 0.2016], ["Co", "4c", 0.1523, 0.25, 0.5645], ["Ge", "4c", 0.2766, 0.25, 0.8935]], "relaxed_in": "r²SCAN", "starting_structure": "a calculated one from the Materials Project"}, "ground_state": {"method": "r²SCAN", "program": "dft", "energy_above_hull_meV_per_atom": 0}, "notes_on_the_results": {"notes": ["By their coarse meshes of k-points, the list's energies can be several meV off.", "Learned potentials relaxed some other structures of this formula and put them higher, and DFT didn't calculate them, so one may still be lower.", "This is the lowest state found from 14 collinear starts. The list's distances and energies, per Co, are from rougher runs with fewer k-points, on the structure relaxed from parallel spins. With the two compared states relaxed and with the full k-points, the best other state lies 8.9 meV per Co higher. The list leaves out further states, from +38 up."]}}